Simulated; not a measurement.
{"step": "Al(C2H5)(Cp)* → Al(C2H5)* + (Cp)*", "abbreviations": {"Cp": "cyclopentadienyl, C5H5"}, "face": "CoAl(110)", "about": "Part of a network of reactions for the thermal atomic layer deposition of CoAl on itself. The slab was cut from the crystal at rev-vdW-DF2's lattice (a = 2.839 Å), and is 6.2 Å thick, with its lowest 50% of atoms held and Al and Co outermost. It's the face that NiAl and RhAl have lowest in rev-vdW-DF2, and its surface energy is 5% above that of CoAl's own lowest, (210), at the middle of the film's range of chemical potentials. In rev-vdW-DF2's tests of this slab with Cl, CO and an adatom, a finer k-mesh than the energies' moved an energy of adsorption by up to 0.02 eV (0.8%), a wider cell (where the site was the same) by 0.006 eV (0.3%), and more held layers by 0.04 eV (1.9%), where the percentages are of those energies' mean size. The clean slab has no moment in rev-vdW-DF2, but r²SCAN+rVV10 has a magnetic state that is 41 meV an atom lower, which isn't used.", "method": "Plane-wave PAW DFT in our DFT code. rev-vdW-DF2 made the structures and vibrations, from starts that learned potentials proposed, and r²SCAN+rVV10, optB88-vdW and RPBE are single points on those structures. optB88-vdW is close kin to rev-vdW-DF2, so their agreement shows little, and RPBE has no dispersion, so it binds large fragments too weakly. A star marks what is adsorbed. Each fragment is alone in its cell on a clean face, where a film that grows is crowded and rough. Energies are electronic, with no zero-point energy unless they say so. The slab is Al32Co32, with its lowest 32 atoms held, in a cell of 0.91 nm² by 25 Å, with a dipole correction. Its k-mesh is 2×2 shifted for structures and 3×3 shifted for energies, which are extrapolated from a Gaussian smearing of 0.2 eV. Each energy had a search for lower electronic states. rev-vdW-DF2's also tested for a magnet, and the other methods have spin only where it found one. Wavenumbers are with the slab held still, so by the reduced mass the stretch of a bond to one of its atoms is too low, by up to about half where that atom is much the lighter. Reactants and products are each at their lowest found, and apart, from runs that aren't among those timed here. Atoms count as bonded within 1.22 times the sum of their covalent radii plus 0.1 Å, and hollows of different stacking aren't told apart.", "search": "The learned potential PET-MAD began 32 scans, and refined the lowest, which it also tried at 24 other places. Another learned potential climbed from 32 copies of the lowest tops. DFT tried 4 of the lowest paths, and a lower one may exist. Moves between sites and conformers are taken to be faster than the step. One calculator jumped between all these structures, which is the likely cause of any warning on its trajectory's energy.", "known_errors": ["Against 15 barriers of small molecules on Ru, Rh, Ir and NiAl, derived from measurements (three are those of functionals that match molecular beams, one of them RPBE), the mean absolute error was 0.41 eV (46% of the mean size) in rev-vdW-DF2, 0.50 (55%) in r²SCAN+rVV10, 0.35 (39%) in optB88-vdW and 0.16 (18%) in RPBE. On average rev-vdW-DF2 put the 7 from the gas 0.56 eV (77%) too low, the 5 splittings on the surface 0.29 eV (31%) too low and the 3 recombinations 0.28 eV (22%) too high. In rev-vdW-DF2, 29 differences between them of over 0.2 eV (0.87 on average) were 58% off, and 86% had the right sign. So rev-vdW-DF2 missed our pass mark (0.2 eV and 25%, with differences under 50% off and 85% right in sign). RPBE met it. Trends between faces are barely tested. No measured case had a halogen, a precursor or a large ligand, or was on Mo or a silicide.", "In all 26 whole reactions that were checked against tabulated enthalpies (of metal halides, carbonyls and RuO₄), all four methods put the way from the gaseous precursor to the film too far uphill, by a mean 1.6 to 1.9 eV a molecule (47% to 57% of the mean size). Their spread doesn't show this error, and how it's shared among the steps is unknown.", "A random 162 steps were searched again on PET-MAD alone, about three times as hard and from another seed. In rev-vdW-DF2 its top was over 0.1 eV lower (about 14% of a typical barrier) in 24, and that much higher in 11. Only 10 of the lower ones were converged saddles that lead to the products, and those were at most 0.5 eV lower.", "As a test of the program alone, VASP made r²SCAN+rVV10 single points on the same structures for 1099 steps of smaller fragments without spin. Its barriers differed from our DFT code's by a mean 0.004 eV (0.6% of their mean size), and by at most 0.03."], "outcome": "The top is a saddle that was converged on DFT's forces, with a negative curvature along its mode. DFT relaxations from its two sides gave the structures before and after it. Those could stop at 0.05 eV/Å, so either may be a shelf and no true minimum.", "top_above_the_reactants_eV": {"rev-vdW-DF2": 0.45, "r²SCAN+rVV10": 0.6, "optB88-vdW": 0.4, "RPBE": 0.33, "range": "0.27 eV, 61% of their mean size (0.20 eV without RPBE)"}, "reaction_energy_eV": {"rev-vdW-DF2": 0.17, "r²SCAN+rVV10": 0.25, "optB88-vdW": 0.15, "RPBE": -0.02, "range": "0.27 eV, 183% of their mean size (0.10 eV without RPBE)", "signs": "too near zero to tell"}, "rates": {"about": "By transition-state theory, at kT/h over the highest in free energy of the top and the two sides, with no tunnelling, diffusion or count of equivalent paths. Where two fragments meet, a constant is per site, and is to be multiplied by both coverages. The adsorbate's atoms vibrate harmonically on a rigid slab, with imaginary modes and those under 50 cm⁻¹ raised to that, which understates the entropy of what is loosely bound.", "°C": [200, 300, 400], "forward": {"rev-vdW-DF2_zero_point_change_to_the_top_eV": -0.01, "rev-vdW-DF2_prefactor_over_the_top_at_300_°C_per_s": "2.5e+13", "log10_rate_constant_per_s": {"rev-vdW-DF2": [8.6, 9.5, 10.1], "r²SCAN+rVV10": [7.0, 8.2, 9.0], "optB88-vdW": [9.2, 10.0, 10.5], "RPBE": [9.9, 10.6, 11.0], "range": [2.9, 2.4, 2.0], "range_without_RPBE": [2.2, 1.8, 1.5]}}, "backward": {"rev-vdW-DF2_zero_point_change_to_the_top_eV": 0.0, "rev-vdW-DF2_prefactor_over_the_top_at_300_°C_per_s": "3.9e+12", "log10_rate_constant_per_s": {"rev-vdW-DF2": [9.5, 10.1, 10.5], "r²SCAN+rVV10": [8.8, 9.5, 10.0], "optB88-vdW": [10.0, 10.5, 10.8], "RPBE": [8.9, 9.5, 10.0], "range": [1.2, 1.0, 0.8], "range_without_RPBE": [1.2, 1.0, 0.8]}}}, "in_rev-vdW-DF2": {"apart": {"Al(C2H5)(Cp)*": "Al to 2 Al and 2 Co; C to 1 Al and 1 Co (×2); C to 1 Co (×2); C to 1 Al", "Al(C2H5)*": "Al to 2 Al and 2 Co", "(Cp)*": "C to 1 Al; C to 1 Co (×2); C to 1 Al and 1 Co (×2)"}, "along_the_path": {"before": {"eV_against_the_top_on_the_structures_mesh": -0.42, "parting_Al1–C17_Å": 2.22, "bonded": "Al to 2 Al and 2 Co; C to 1 Co (×2); C to 1 Al and 1 Co (×2); C to 1 Al"}, "top": {"eV_against_the_top_on_the_structures_mesh": 0.0, "parting_Al1–C17_Å": 2.68, "bonded": "Al to 2 Al and 2 Co; C to 1 Co (×2); C to 1 Al and 1 Co"}, "after": {"eV_against_the_top_on_the_structures_mesh": -0.19, "parting_Al1–C17_Å": 2.94, "bonded": "Al to 2 Al and 2 Co; C to 1 Co (×2); C to 1 Al and 2 Co"}}, "at_the_top": {"bonds_to_the_slab_Å": {"Al1–Co(s)": [2.37, 2.4], "Al1–Al(s)": [2.7, 2.75], "C11–Co(s)": [2.12], "C13–Co(s)": [2.13], "C13–Al(s)": [2.38], "C15–Co(s)": [2.12]}, "own_bonds_Å": {"Al1–C2": 1.98, "C2–C5": 1.54, "C9–C11": 1.44, "C11–C13": 1.49, "C13–C15": 1.46, "C9–C17": 1.41, "C15–C17": 1.47}, "bader_charge_e": 0.12, "bader_charges_e": {"Al1": 1.64, "C2": -0.66, "C5": 0.03, "C9": -0.08, "C11": -0.16, "C13": -0.33, "C15": -0.15, "C17": -0.28}, "work_function_eV": {"clean": 5.0, "with_it": 4.21}, "d_band_centre_of_the_bonded_atoms_when_clean_eV": -0.72, "largest_move_of_a_slab_atom_Å": 0.19, "wavenumbers_cm-1": "145i 39 49 96 111 122 131 156 179 198 231 276 299 308 554 558 580 597 667 733 778 796 805 872 877 899 930 934 948 977 1011 1031 1037 1164 1209 1214 1247 1281 1335 1362 1382 1394 1445 1455 2905 2920 2941 2973 2982 2986 3050 3067 3082 3105", "structure_Å": "Al1 0.00 0.00 1.74; C2 -0.42 0.55 3.59; H3 -0.72 -0.33 4.20; H4 -1.34 1.16 3.50; C5 0.68 1.35 4.30; H6 1.00 2.21 3.69; H7 0.35 1.74 5.27; H8 1.58 0.74 4.48; C9 3.15 -0.97 2.39; H10 3.30 0.06 2.72; C11 4.21 -1.82 1.93; H12 5.22 -1.69 2.35; C13 3.62 -3.18 1.79; H14 4.17 -4.05 2.18; C15 2.19 -3.07 2.04; H16 1.62 -3.89 2.46; C17 1.94 -1.69 2.48; H18 1.13 -1.43 3.16; Al(s) -1.65 1.19 -0.11; Al(s) 1.67 -1.15 -0.05; Co(s) 0.84 1.16 -0.19; Co(s) -0.80 -1.14 -0.18; Co(s) 4.15 -1.15 -0.07; Al(s) 5.00 -3.53 -0.11; Co(s) 2.54 -3.46 -0.02"}}, "doubts": ["Some of these results are doubtful; see the notes after them."], "notes_on_the_results": {"doubts": ["Al(C2H5)(Cp)* has a ring that lies on the slab, and holds its Al by only one carbon, so it's well on the way to splitting."]}, "run_times": ["a search for a fragment's poses with the learned potential PET-MAD (82 atoms): 1,313 s on 16 vCPUs (AMD EPYC).", "a search for a step's saddles with the learned potential PET-MAD (82 atoms): 1,132 s on 16 vCPUs (AMD EPYC).", "rev-vdW-DF2 search for a saddle and its ends in our DFT code, with the learned potential PET-MAD choosing the steps, 2 runs (82 atoms): 332 to 1,070 s each on 16 vCPUs (AMD EPYC).", "rev-vdW-DF2 relaxation of a slab in our DFT code (64 atoms): 17 s on 16 vCPUs (AMD EPYC).", "rev-vdW-DF2 single point on a slab in our DFT code, with a search for lower electronic states, 3 runs (64 to 82 atoms): 11 to 623 s each on 16 vCPUs (AMD EPYC, Intel Xeon).", "r²SCAN+rVV10 single point on a slab in our DFT code, with a search for lower electronic states, 2 runs (64 to 82 atoms): 66 to 110 s each on 16 vCPUs (AMD EPYC).", "optB88-vdW single point on a slab in our DFT code, with a search for lower electronic states, 2 runs (64 to 82 atoms): 23 to 42 s each on 16 vCPUs (AMD EPYC).", "RPBE single point on a slab in our DFT code, with a search for lower electronic states, 2 runs (64 to 82 atoms): 18 to 41 s each on 16 vCPUs (AMD EPYC).", "searches for saddles and their ends with a learned potential, and not DFT (82 atoms): 11 s on one shared H100.", "rev-vdW-DF2 force constants of an adsorbate by finite differences in our DFT code, 3 runs (82 atoms): 549 to 707 s each on 16 vCPUs (AMD EPYC, Intel Xeon)."]}